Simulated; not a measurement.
{"series": "Ru(CO)5* + O* → Ru(CO)4* + CO2* on Ru(0001)", "what_changes": "the layer that covers the face", "about": "These values are gathered from the members' own records, and the series may have further members that aren't given here. A pair of members is compared in the methods that have both. The methods disagree on it if two put it in opposite orders, each by more than any stated margin, and it's otherwise too close to tell if one is within that margin. Signs are counted likewise. A percentage is null where the mean size is within the margin. Agreement between methods doesn't show that they're right.", "quantities": [{"quantity": "the top above the reactants, in eV", "methods_and_checks": ["Plane-wave PAW DFT. rev-vdW-DF2 made the structures and vibrations, from starts that learned potentials proposed, and r²SCAN+rVV10, optB88-vdW and RPBE are single points on those structures. optB88-vdW is close kin to rev-vdW-DF2, so their agreement shows little. RPBE has no dispersion, so it binds large fragments too weakly, to the slab and to each other. A star marks what is adsorbed. Energies are electronic, with no zero-point energy unless they say so. PET-MAD ran with D3 dispersion. A covered cell keeps its whole layer, and no barrier to getting through that is counted. Against 15 barriers of small molecules on Ru, Rh, Ir and NiAl, derived from measurements (three are those of functionals that match molecular beams, one of them RPBE), the mean absolute error was 0.41 eV (46% of the mean size) in rev-vdW-DF2, 0.50 (55%) in r²SCAN+rVV10, 0.35 (39%) in optB88-vdW and 0.16 (18%) in RPBE. On average rev-vdW-DF2 put the 7 from the gas 0.56 eV (77%) too low, the 5 splittings on the surface 0.29 eV (31%) too low and the 3 recombinations 0.28 eV (22%) too high. In rev-vdW-DF2, 29 differences between them of over 0.2 eV (0.87 on average) were 58% off, and 86% had the right sign. So rev-vdW-DF2 missed our pass mark (0.2 eV and 25%, with differences under 50% off and 85% right in sign). RPBE met it. Trends between faces are barely tested. No measured case had a halogen, a precursor or a large ligand, or was on Mo or a silicide. That check is of clean faces. Among spectators only two values were checked, water's binding among O on Ru and CO's barrier to burning among O on Rh (with 0.44 of a layer, against the measured 0.5), and the mean absolute error was 0.18 eV (20% of the mean size) in rev-vdW-DF2, 0.33 (37%) in r²SCAN+rVV10, 0.18 (21%) in optB88-vdW and 0.27 (30%) in RPBE. These are too few for a pass."], "members": [{"member": "none", "note": "On the lowest proposed path DFT couldn't converge this step's saddle, so the barrier is only an estimate, which may be too high or too low.", "rev-vdW-DF2": 1.5, "r²SCAN+rVV10": 1.69, "optB88-vdW": 1.51, "RPBE": 1.25}, {"member": "O*, 8 in the cell, or 5.0 a nm²", "note": "Its own record lists doubts.", "rev-vdW-DF2": 2.33, "r²SCAN+rVV10": 2.68, "optB88-vdW": 2.2, "RPBE": 1.93}], "agreement": {"margin": 0.05, "all methods but RPBE": {"on_each_member's_sign": {"agree": 2, "disagree": 0}, "on_each_pair's_order": {"agree": 1, "disagree": 0}}, "all methods": {"on_each_member's_sign": {"agree": 2, "disagree": 0}, "on_each_pair's_order": {"agree": 1, "disagree": 0}}, "r²SCAN+rVV10 against rev-vdW-DF2": {"on_each_member's_sign": {"agree": 2, "disagree": 0}, "on_each_pair's_order": {"agree": 1, "disagree": 0}, "mean_difference": 0.27, "mean_absolute_difference_as_percent_of_the_mean_size": 14.1, "mean_absolute_difference_in_changes_between_members_as_percent_of_their_mean_size": 19.3}, "optB88-vdW against rev-vdW-DF2": {"on_each_member's_sign": {"agree": 2, "disagree": 0}, "on_each_pair's_order": {"agree": 1, "disagree": 0}, "mean_difference": -0.06, "mean_absolute_difference_as_percent_of_the_mean_size": 3.7, "mean_absolute_difference_in_changes_between_members_as_percent_of_their_mean_size": 16.9}, "RPBE against rev-vdW-DF2": {"on_each_member's_sign": {"agree": 2, "disagree": 0}, "on_each_pair's_order": {"agree": 1, "disagree": 0}, "mean_difference": -0.325, "mean_absolute_difference_as_percent_of_the_mean_size": 17.0, "mean_absolute_difference_in_changes_between_members_as_percent_of_their_mean_size": 18.1}}}]}